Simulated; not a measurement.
{"formula": "BaCuSi4O10", "space_group": "P4/ncc", "property": "band gap", "method": {"name": "HSE06, without phonons or spin–orbit coupling", "program": "dft", "known_error": "In our tests on nine magnetic oxides of copper, HSE06's gap was always wider than the measured one, by 1.4 eV on average."}, "notes": ["The least direct gap is taken within one spin.", "HSE06's band edges were sought on its k-mesh, at points where the ground state's bands lie at or near their edges, and where its own levels pointed to a narrower gap. So a place that symmetry doesn't fix is usually taken from those bands, and is only rough.", "Excitations within a partly filled d shell can absorb light far below this gap.", "Coordinates of k are in the reciprocal axes of the conventional cell.", "The remaining notes are on the crystal's structure and ground state.", "r²SCAN can choose the wrong magnetic order, or give one to a crystal that really has none."], "caution": "The crystal's structure or ground state is in some doubt; see the notes after the results.", "structure": {"origin_choice": 2, "cell": {"a": 7.452, "c": 16.291}, "sites": [["Ba", "4b", 0.75, 0.25, 0], ["Cu", "4c", 0.25, 0.25, 0.0954], ["Si", "16g", 0.016, 0.0629, 0.3455], ["O", "8f", 0.527, 0.473, 0.25], ["O", "16g", 0.0006, 0.2218, 0.8637], ["O", "16g", 0.0283, 0.1178, 0.0911]], "relaxed_in": "r²SCAN", "starting_structure": "a measured one from the Crystallography Open Database"}, "values": {"band_gap_eV": 4.68, "gap_type": "between opposite spins", "valence_top_at": "Γ", "conduction_bottom_at": "M", "least_direct_gap_eV": 5.36, "least_direct_gap_at": "near k = (0.26, 0.26, 0)", "sizes_of_the_largest_moments_within_atomic_spheres_μB": {"Cu": 0.77}}, "ground_state": {"method": "r²SCAN", "program": "dft", "energy_above_hull_meV_per_atom": 4, "band_gap_eV": 2.16, "magnetic_order": "ferromagnetic", "kind_of_order_is_decided_in_this_method": false}, "notes_on_the_results": {"notes": ["The valence top is in the majority spin, and the conduction bottom in the other.", "The remaining notes are on the crystal's structure and ground state.", "The magnetic order is undecided, since the lowest states are too close to rank with confidence."]}, "run_times": {"this_property": ["HSE06 single point with band energies (64 atoms, 8 k-points, bands at 4 k-points, spin-polarised): 1.7 min on 32 vCPUs (AMD EPYC)."]}}